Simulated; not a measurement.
{"material": "amorphous Al₃₀Ti₂₄Si₂₃Y₂₃ oxide", "family": "silicate glasses and oxynitrides", "design": {"base": "Al", "second": "Ti", "second_percent": 24, "third": "Y", "third_percent": 23, "fourth": "Si", "fourth_percent": 23, "nitrogen": 0}, "nominal_atomic_percent": {"Al": 10.97, "O": 63.44, "Si": 8.41, "Ti": 8.78, "Y": 8.41}, "method": "One cell of this glass, which learned potentials quenched from the melt and DFT then relaxed. One cell's values scatter about the glass's. Springs kept the hot anions from pairing. So fast a quench leaves more disorder than a real glass has, and the composition may really crystallise or unmix. VASP then calculated the cells in r²SCAN+rVV10 at one k-point, without spin. A cell counts as relaxed if no force is over 0.15 eV/Å. A learned potential proposes how the ions follow a strain or a field, and directions in which it slides are pinned. That can leave one cell's modulus a fifth too high. The moduli are Voigt's averages, an upper bound. Neighbours are counted within 1.32 times the cation's usual distance to its three nearest anions, and their means are over the cations. The mean bond length averages each kind of bond's median. The formation energy is from the elements' crystals and molecules, whose runs had their own cutoff and k-meshes, with no correction. The electrons' responses are plain r²SCAN's. The spectrum is of independent electrons on a finer mesh, with the empty bands raised by HSE06's shift. Tauc's line is fitted where α is 30,000 to 200,000 per cm, and no gap is given where it ends well below the cells' lowest transitions. The index is at 633 nm, from ε∞ in a finite field, with that spectrum's dispersion.", "check_against_measurements": {"summary": "Against measurements on dense films and bulk glasses of oxides and oxynitrides, this method's mean error, and its root-mean-square error in a change, were: density 1% low and 5% (45 cases); Young's modulus 18% low and 21% (29 cases); index 1% high and 3% (34 cases); dielectric constant κ 3% low and 37% (76 cases); Tauc gap 13% low and 23% (31 cases, and 1 with no value). Over amorphous materials of all sorts, they were 1% high and 2% for 50 bond lengths, and 1% high and 13% for 53 coordination numbers. No formation energy or thermal conductivity was compared.", "properties": {"density": {"bar": "met", "least_change_taken_as_resolved": "12%"}, "Young's modulus": {"bar": "missed, with an error in a change of 21% (23% among films), against a bar of 11% and 64% for predicting no change", "least_change_taken_as_resolved": "26%"}, "refractive index": {"bar": "missed, with an error in a change of 4.1% among films, against a bar of 3.5% and 19% for predicting no change", "least_change_taken_as_resolved": "7%"}, "dielectric constant κ": {"bar": "missed, with an error in a change of 37% (45% among films), against a bar of 15% and 90% for predicting no change", "least_change_taken_as_resolved": "45%"}, "Tauc gap": {"bar": "missed, with an error in a change of 23%, against a bar of 9% and 39% for predicting no change", "least_change_taken_as_resolved": "26%"}, "mean bond length": {"bar": "missed, with an error in a change of 2.7% among films, against a bar of 2% and 22% for predicting no change", "least_change_taken_as_resolved": "4%"}, "mean coordination number": {"bar": "missed, with an error in a change of 13% (15% among films), against a bar of 10% and 69% for predicting no change", "least_change_taken_as_resolved": "17%"}}}, "atoms_in_the_cell": {"Al": 11, "O": 64, "Si": 8, "Ti": 9, "Y": 9}, "density_g_per_cm3": 3.609, "mean_coordination": 5.027, "mean_bond_length_angstrom": 1.956, "formation_energy_ev_per_atom": -3.333, "static_dielectric_constant": 11.212, "refractive_index": 1.852, "tauc_gap_ev": 4.651, "electronic_dielectric_constant": 3.33, "hse06_gap_between_levels_at_gamma_ev": 4.703, "failures": ["It gave no elastic constants. They came out unstable, which this method's noise can cause."], "structure_from_the_learned_potential": {"cubic_cell_side_angstrom": 10.848, "positions_angstrom": {"Al": [[9.647, 3.534, 3.921], [9.99, 0.052, 6.973], [4.343, 5.318, 7.947], [9.256, 5.509, 0.919], [5.751, 1.427, 6.492], [8.888, 8.187, 1.971], [7.818, 0.006, 1.37], [4.905, 10.222, 8.584], [2.245, 3.646, 8.244], [4.202, 8.758, 0.205], [7.654, 4.427, 9.519]], "O": [[4.201, 3.485, 8.442], [3.904, 2.178, 2.36], [9.813, 4.559, 2.512], [5.794, 8.851, 7.943], [0.565, 8.538, 4.916], [0.058, 2.385, 3.437], [9.007, 9.27, 9.169], [6.586, 5.82, 9.784], [0.66, 10.133, 7.478], [3.894, 9.622, 1.7], [9.662, 0.846, 8.542], [2.743, 5.154, 7.339], [3.175, 10.286, 8.367], [9.067, 6.668, 10.164], [4.469, 6.519, 3.397], [2.455, 4.052, 0.777], [10.547, 10.536, 3.642], [1.585, 2.866, 6.841], [4.106, 1.116, 5.965], [7.851, 9.133, 0.947], [10.676, 1.181, 5.822], [5.296, 9.807, 10.225], [5.038, 0.356, 3.517], [10.588, 8.287, 1.64], [2.221, 8.101, 7.147], [10.108, 6.546, 7.065], [2.627, 8.441, 10.341], [6.653, 0.147, 5.8], [5.25, 7.377, 0.427], [7.691, 5.24, 5.473], [1.934, 2.053, 9.185], [6.304, 0.819, 1.12], [6.657, 8.079, 5.483], [3.989, 5.847, 9.641], [5.449, 6.328, 7.115], [5.814, 8.664, 3.207], [0.279, 5.647, 0.906], [8.187, 6.565, 1.89], [9.079, 0.504, 0.206], [1.662, 4.711, 3.143], [3.516, 3.324, 4.601], [5.261, 4.74, 0.964], [8.848, 4.105, 10.77], [1.959, 0.842, 4.433], [5.456, 1.084, 8.266], [0.925, 4.448, 9.149], [9.099, 8.199, 3.765], [1.918, 6.545, 4.952], [0.542, 7.628, 9.123], [6.211, 3.053, 6.149], [9.241, 9.737, 5.938], [6.037, 4.437, 3.768], [3.2, 8.838, 4.791], [0.467, 10.178, 10.094], [8.138, 2.888, 4.365], [7.837, 10.694, 3.143], [2.458, 0.648, 0.948], [4.328, 1.901, 10.554], [8.783, 4.201, 8.12], [0.49, 2.514, 0.612], [7.776, 7.329, 7.877], [2.329, 7.727, 2.256], [10.339, 4.412, 5.324], [6.59, 3.077, 9.47]], "Si": [[5.241, 5.835, 10.711], [9.767, 10.584, 9.811], [2.016, 8.018, 5.563], [6.412, 7.642, 7.0], [6.941, 3.802, 4.931], [0.336, 1.045, 4.291], [5.174, 2.421, 9.277], [9.979, 9.279, 4.601]], "Ti": [[9.191, 5.137, 6.587], [4.612, 0.67, 1.514], [0.73, 3.966, 1.743], [9.61, 7.458, 8.662], [1.688, 9.109, 8.623], [6.509, 10.155, 4.206], [2.391, 2.202, 0.098], [3.665, 1.587, 4.193], [3.962, 8.222, 3.217]], "Y": [[0.611, 6.774, 3.091], [1.821, 4.453, 5.426], [7.044, 8.176, 9.974], [1.769, 6.114, 10.194], [4.012, 4.429, 2.662], [10.288, 2.906, 9.538], [6.69, 6.641, 3.756], [1.447, 9.549, 1.173], [2.148, 0.853, 6.924]]}}, "structure_relaxed_by_dft": {"cubic_cell_side_angstrom": 10.85, "positions_angstrom": {"Al": [[9.623, 3.527, 3.913], [9.977, 0.044, 6.982], [4.365, 5.332, 7.93], [9.254, 5.496, 0.905], [5.739, 1.435, 6.504], [8.898, 8.168, 1.965], [7.831, 10.826, 1.411], [4.909, 10.232, 8.58], [2.278, 3.684, 8.255], [4.222, 8.777, 0.191], [7.659, 4.404, 9.499]], "O": [[4.208, 3.491, 8.471], [3.984, 2.169, 2.395], [9.781, 4.525, 2.487], [5.804, 8.868, 7.937], [0.571, 8.548, 4.916], [0.032, 2.374, 3.435], [9.024, 9.279, 9.182], [6.598, 5.805, 9.769], [0.661, 10.145, 7.47], [3.891, 9.636, 1.68], [9.68, 0.857, 8.561], [2.795, 5.128, 7.273], [3.177, 10.306, 8.365], [9.076, 6.686, 10.172], [4.459, 6.504, 3.374], [2.457, 4.005, 0.824], [10.538, 10.526, 3.632], [1.479, 2.91, 6.901], [4.088, 1.121, 5.992], [7.838, 9.113, 0.967], [10.649, 1.179, 5.82], [5.32, 9.833, 10.224], [5.036, 0.311, 3.554], [10.596, 8.29, 1.621], [2.229, 8.102, 7.139], [10.139, 6.555, 7.064], [2.65, 8.465, 10.323], [6.646, 0.147, 5.83], [5.26, 7.387, 0.398], [7.675, 5.264, 5.463], [1.944, 2.072, 9.18], [6.34, 0.834, 1.176], [6.652, 8.12, 5.464], [3.988, 5.86, 9.619], [5.469, 6.345, 7.097], [5.794, 8.649, 3.178], [0.269, 5.635, 0.924], [8.191, 6.549, 1.885], [9.105, 0.454, 0.258], [1.641, 4.693, 3.143], [3.481, 3.297, 4.608], [5.224, 4.754, 0.954], [8.885, 4.112, 10.722], [1.943, 0.839, 4.442], [5.448, 1.091, 8.274], [1.01, 4.518, 9.196], [9.124, 8.163, 3.759], [1.905, 6.54, 4.932], [0.552, 7.642, 9.141], [6.191, 3.069, 6.169], [9.24, 9.721, 5.943], [6.009, 4.441, 3.783], [3.201, 8.819, 4.751], [0.497, 10.192, 10.086], [8.114, 2.892, 4.377], [7.829, 10.632, 3.189], [2.41, 0.693, 1.044], [4.325, 1.867, 10.574], [8.79, 4.204, 8.09], [0.463, 2.531, 0.56], [7.798, 7.342, 7.857], [2.341, 7.682, 2.17], [10.31, 4.441, 5.29], [6.596, 3.057, 9.497]], "Si": [[5.246, 5.841, 10.69], [9.788, 10.594, 9.829], [2.016, 8.014, 5.552], [6.426, 7.666, 6.991], [6.923, 3.818, 4.946], [0.32, 1.032, 4.292], [5.172, 2.411, 9.302], [9.976, 9.268, 4.599]], "Ti": [[9.186, 5.171, 6.573], [4.647, 0.665, 1.545], [0.7, 3.94, 1.745], [9.634, 7.466, 8.667], [1.701, 9.12, 8.612], [6.502, 10.101, 4.261], [2.375, 2.199, 0.11], [3.663, 1.562, 4.21], [3.956, 8.203, 3.176]], "Y": [[0.615, 6.76, 3.074], [1.79, 4.447, 5.425], [7.066, 8.192, 9.965], [1.795, 6.192, 10.28], [4.002, 4.406, 2.673], [10.356, 2.962, 9.452], [6.679, 6.639, 3.736], [1.441, 9.567, 1.171], [2.12, 0.903, 6.963]]}}, "run_times": ["melt and quench on the learned potential PET-MAD-S 1.6 (with VASP's single points, to correct its pressure), 6 runs (99 to 104 atoms): 7,110 to 8,317 s each on 4 vCPUs (AMD EPYC).", "r²SCAN+rVV10 relaxation in VASP, 6 runs (99 to 104 atoms): 418 to 1,660 s each on 16 vCPUs (AMD EPYC, Intel Xeon).", "r²SCAN response to a field in VASP, 4 runs (101 to 104 atoms): 707 to 1,491 s each on 16 vCPUs (AMD EPYC, Intel Xeon).", "r²SCAN+rVV10 force constants in VASP, 4 runs (101 to 104 atoms): 458 to 748 s each on 16 vCPUs (AMD EPYC, Intel Xeon).", "r²SCAN+rVV10 elastic constants in VASP, 5 runs (99 to 104 atoms): 778 to 1,160 s each on 16 vCPUs (AMD EPYC, Intel Xeon).", "HSE06 levels in VASP, 4 runs (101 to 104 atoms): 158 to 291 s each on 16 vCPUs (AMD EPYC, Intel Xeon).", "r²SCAN optical spectrum in VASP, 4 runs (101 to 104 atoms): 319 to 998 s each on 16 vCPUs (AMD EPYC, Intel Xeon).", "r²SCAN+rVV10 elastic constants in VASP, with no result: 1,544 s on 16 vCPUs (AMD EPYC)."]}